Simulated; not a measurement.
{"formula": "KSnS4", "space_group": "P2_1/c", "property": "refractive index and optical absorption", "method": {"name": "r²SCAN+rVV10 by independent particles, moved to HSE06's gap, without excitons, local fields, phonons or spin–orbit coupling", "program": "dft", "known_error": "In our tests on 54 crystals with direct gaps over 1.2 eV, it missed the refractive index measured below the gap by 3% on average, while Abbe numbers were about a quarter too high, and absorption near the edge was often only half the measured."}, "notes": ["Local fields, which are strong in a molecule or a molecular ion, would lower the index most along its bonds, and can halve the birefringence.", "The onsets share the error of HSE06's gap. In our tests on 150 semiconductors to which it gave 1 to 4 eV, HSE06 missed the measured gap by 0.3 eV on average, and was up to about 1 eV too narrow in ionic ones.", "Coordinates of k are in the reciprocal axes of the conventional cell.", "The remaining notes are on the crystal's structure and ground state.", "The gap in r²SCAN+rVV10 is typically 20 to 30% too narrow, by our tests."], "values": {"refractive_index_at_long_wavelengths": 2.28, "electronic_permittivity": 5.21, "refractive_index_at_589_nm": 2.45, "refractive_index_at_589_nm_by_polarisation": {"at 20° from c": 2.32, "at 41° from a": 2.45, "along b": 2.56}, "birefringence_at_long_wavelengths": 0.195, "birefringence_at_589_nm": 0.238, "abbe_number": null, "onset_of_direct_absorption_at_1_per_μm_eV": 2.55, "onset_above_band_gap_eV": 0.24, "onset_of_direct_absorption_at_10_per_μm_eV": 3.2, "direct_absorption_at_589_nm_per_μm": 0, "efficiency_of_an_ideal_solar_cell_0.5_μm_thick_by_direct_absorption_percent": 11.2}, "structure": {"cell": {"a": 9.532, "b": 10.031, "c": 14.329, "beta": 110.94}, "sites": [["K", "4e", 0.1269, 0.2274, 0.094], ["K", "4e", 0.3529, 0.6365, 0.203], ["Sn", "4e", 0.3088, 0.5001, 0.9045], ["Sn", "4e", 0.4861, 0.6729, 0.5162], ["S", "4e", 0.0024, 0.6434, 0.6935], ["S", "4e", 0.0388, 0.6563, 0.2307], ["S", "4e", 0.0427, 0.0573, 0.4028], ["S", "4e", 0.2108, 0.5671, 0.7171], ["S", "4e", 0.2415, 0.7249, 0.9649], ["S", "4e", 0.3456, 0.2287, 0.332], ["S", "4e", 0.4175, 0.0405, 0.0873], ["S", "4e", 0.4344, 0.1013, 0.5784]], "relaxed_in": "r²SCAN+rVV10", "starting_structure": "a calculated one from the Materials Project"}, "ground_state": {"method": "r²SCAN+rVV10", "program": "dft", "energy_above_hull_meV_per_atom": 0, "magnetic_order": "none"}, "notes_on_the_results": {"notes": ["Every transition is moved up by 0.63 eV, which makes the least direct gap 2.37 eV, as in HSE06. The band gap in HSE06 is 2.31 eV, and without phonons nothing is absorbed between the two.", "The transition across r²SCAN+rVV10's least direct gap, at the zone-boundary point k = (0.5, 0, 0), is weak: its Kane energy 2|p|²/m is 0.07 eV, as a mean over polarisations. The first transition at that point whose mean Kane energy is 1 eV or more lies 1.20 eV higher.", "Some polarisation reaches 1 per μm at 2.42 eV, and at 2.61 eV all of them do, a spread of 0.18 eV. The first polarisation lies along b and the last nearly perpendicular to the bc plane, 90° apart.", "Up to 9 eV, the mean ε₂, smoothed by 0.1 eV, has peaks of 4.3 at 4.2 eV and 6.9 at 7.0 eV.", "The mean index rises by 0.2034 from 656 to 486 nm, for an Abbe number of 7.1, which doesn't count, since the crystal absorbs at or near those wavelengths.", "Sunlight (AM1.5G) offers 8.8 mA/cm² above the band gap of 2.31 eV, of which a film 500 nm thick on a mirror, with no reflection at its front, absorbs 6.1 by direct transitions. With only the radiative loss of a perfect absorber with that gap, a film's efficiency would be 11.2%."]}, "run_times": {"this_property": ["HSE06 single point with band energies (48 atoms, 4 k-points, bands at 7 k-points): 61 s on 32 vCPUs (Intel Xeon).", "r²SCAN+rVV10 single point with independent-particle optics (48 atoms, 18 k-points, 416 bands, k·p interpolation between the k-points): 50 s on 16 vCPUs (AMD EPYC).", "r²SCAN+rVV10 single point with independent-particle optics (48 atoms, 18 k-points, 1 k-point for the optics, 85 empty bands): 56 s on 16 vCPUs (AMD EPYC).", "Together these used 61 vCPU-minutes."]}}